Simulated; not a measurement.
{"title": "The residual resistivity of Mo3Al (A15) with vacancies on sites of Al, 3.1 for each 100 of all its sites, which is 12% of its Al sites", "composition, at.%": {"Al": 22.6, "Mo": 77.4}, "the perfect crystal": "Mo3Al (A15), Pm-3n (223)", "series": ["The residual resistivity of Mo3Al (A15) with vacancies on sites of Al", "The residual resistivity of Mo3Al (A15) with defects, about 3 for each 100 of all the crystal's sites", "The residual resistivity of aluminides with vacancies on sites of Al, about 3 for each 100 of all the crystal's sites"], "method": "The Kubo–Greenwood formula, summed by our own script on the levels and velocities of plane-wave PAW DFT in VASP 6.6.1, in r²SCAN, PBEsol and LDA, all on structures that PBEsol relaxed at 400 eV on 2×2×2 k-points. Each method has one self-consistent run on each cell, on 8 other inequivalent k-points, at 400 eV, with a Gaussian smearing of 0.1 eV and the PBE PAW datasets Al and Mo. The runs have no spin, and no moments were tried. A periodic cell conducts perfectly by itself, so each one's conductivity, as a mean over directions, was summed with an added scattering rate η of 0.1 to 0.5 eV (a Lorentzian's half width), and fitted to 1/(ρ + aη) + cη. The result is the cells' mean ρ, and the extrapolation is our own. The atoms are at rest, so it leaves out phonons, as well as grain boundaries, surfaces, spin–orbit coupling and localisation beyond the cell.", "structures found by": "Three supercells of different shapes each had 48 Al and 144 Mo sites. In each, 6 random Al atoms were taken out. Each cell was shaken and relaxed on the learned potential PET-MAD, and PBEsol then relaxed its atoms and its cell. The disorder is frozen in, and wasn't annealed. We didn't calculate whether the crystal would hold so much, or would hold it in this form, so a real film may instead have other defects, clusters or a second phase.", "our tests": "We compared about 680 of our results with about 3 defects for each 100 sites, in PBEsol, with the dilute limit by another method and program, which they needn't match exactly. In hosts with ample carriers, about 530 defects with no spin gave a median of 0.99 times that limit, with four fifths between 0.78 and 1.22 times, and all between 0.3 and 2.5. Another 70 weak scatterers, whose limit is under 5 µΩ·cm, gave 0.8 to 2.3 times, and 34 that were run with spin 0.2 to 1.9. In semimetals and other hosts with few carriers, 46 gave 0.1 to 3.3 times. That leaves out the cases that we call unresolved and ten whose guests lay in another place, and no larger amount was compared. The functionals share these errors, so their spread is no bound on them.", "lab check": "This method narrowly passed its lab check on crystals. r²SCAN (or PBEsol, for three with moments) was off by a factor of 1.32 on average, where our limit for passing is 1.35, against the measured residual resistivities of 21 crystals with 2 to 26% of vacancies or solutes. It gave 0.6 to 1.3 times the measured value, but 3.5 times for one nitride whose perfect crystal is unstable. It put in the right order all ten pairs that differ only in amount, and whose measured values differ by over 20%. None had interstitials or exchanged atoms, and none was of NiAl, TiN, Ru, Mo, Rh or Ir.", "doubts": ["The perfect crystal should give zero, but gives 5.1 µΩ·cm in r²SCAN, 6.0 µΩ·cm in PBEsol and 6.0 µΩ·cm in LDA, as the fit can take low transitions between a crystal's own bands for scattering. This value may be too high by about as much.", "Some of these results are doubtful; see the notes after them."], "the methods' range, as % of their mean": 5, "the first cell": {"vectors, Å": [[-0.001, -9.783, -9.775], [-0.001, -9.783, 9.776], [-14.641, -0.001, 0.0]], "atoms, Å": [["Al", -9.75, -14.67, 0.01], ["Al", -9.75, -9.78, -4.89], ["Al", -7.31, -7.34, -2.48], ["Al", -9.72, -9.78, 0.0], ["Al", -7.28, -7.34, 2.44], ["Al", -9.75, -9.79, 4.88], ["Al", -7.32, -17.12, -2.4], ["Al", -9.78, -14.68, 4.88], ["Al", -7.32, -12.23, 7.33], ["Al", -9.75, -4.89, 0.0], ["Al", -9.75, -4.89, 4.88], ["Al", -7.32, -12.23, -2.44], ["Al", -9.75, -9.78, -9.77], ["Al", -4.89, -14.64, 0.01], ["Al", -2.48, -12.19, 2.45], ["Al", -4.89, -9.78, -4.86], ["Al", -2.44, -7.34, -2.41], ["Al", -4.88, -9.78, 4.84], ["Al", -2.44, -7.34, 7.3], ["Al", -4.86, -14.67, 4.88], ["Al", -2.44, -12.24, 7.33], ["Al", -4.88, -4.93, 0.0], ["Al", -2.48, -2.48, 2.44], ["Al", -4.88, -4.89, 4.88], ["Al", -2.45, -12.22, -2.44], ["Al", -4.89, -9.78, -9.77], ["Al", -2.48, -7.33, -7.32], ["Al", -0.01, -14.67, 0.04], ["Al", -12.17, -12.23, 2.45], ["Al", -0.01, -9.74, -4.89], ["Al", -12.2, -7.34, -2.45], ["Al", -0.04, -9.78, 0.01], ["Al", -12.23, -7.34, 2.44], ["Al", -0.01, -9.82, 4.88], ["Al", -12.2, -17.12, -2.44], ["Al", -12.2, -12.24, 7.33], ["Al", -0.01, -4.9, -0.03], ["Al", -12.16, -2.45, 2.44], ["Al", -0.01, -4.9, 4.88], ["Al", -12.2, -12.23, -2.44], ["Al", -0.01, -9.78, -9.77], ["Al", -12.17, -17.12, 2.45], ["Mo", -8.5, -14.67, 2.45], ["Mo", -6.14, -14.67, 2.45], ["Mo", -9.7, -12.23, 1.24], ["Mo", -9.7, -12.23, 3.64], ["Mo", -7.27, -11.01, 0.04], ["Mo", -7.33, -13.43, 0.05], ["Mo", -8.53, -9.78, -2.45], ["Mo", -6.09, -9.78, -2.39], ["Mo", -9.76, -7.34, -3.68], ["Mo", -9.76, -7.34, -1.23], ["Mo", -7.32, -6.12, -4.94], ["Mo", -7.32, -8.55, -4.94], ["Mo", -8.51, -9.83, 2.45], ["Mo", -6.1, -9.83, 2.39], ["Mo", -9.75, -7.34, 1.23], ["Mo", -9.75, -7.34, 3.66], ["Mo", -7.32, -6.12, -0.01], ["Mo", -7.26, -8.58, -0.01], ["Mo", -8.53, -9.79, 7.33], ["Mo", -6.1, -9.78, 7.33], ["Mo", -9.76, -7.34, 6.11], ["Mo", -9.77, -17.12, -1.21], ["Mo", -7.32, -6.11, 4.89], ["Mo", -7.32, -8.57, 4.89], ["Mo", -8.54, -4.89, -2.45], ["Mo", -6.1, -4.89, -2.45], ["Mo", -9.76, -12.23, 6.1], ["Mo", -9.76, -2.44, -1.22], ["Mo", -7.32, -11.03, 4.84], ["Mo", -7.32, -13.44, 4.84], ["Mo", -8.51, -4.85, 2.44], ["Mo", -6.11, -4.84, 2.44], ["Mo", -9.7, -2.45, 1.24], ["Mo", -9.7, -12.23, -6.13], ["Mo", -7.32, -1.24, 0.04], ["Mo", -7.31, -3.66, 0.04], ["Mo", -8.53, -14.67, -2.44], ["Mo", -6.1, -14.67, -2.44], ["Mo", -9.76, -12.23, -3.67], ["Mo", -9.76, -12.23, -1.21], ["Mo", -7.32, -11.02, -4.93], ["Mo", -7.32, -13.43, -4.93], ["Mo", -8.5, -9.78, -7.33], ["Mo", -6.14, -9.79, -7.33], ["Mo", -9.7, -17.12, 1.25], ["Mo", -9.71, -7.34, -6.13], ["Mo", -7.31, -15.91, 0.05], ["Mo", -7.32, -18.33, 0.05], ["Mo", -3.67, -14.67, 2.44], ["Mo", -1.22, -14.67, 2.5], ["Mo", -4.93, -12.18, 1.23], ["Mo", -4.94, -12.23, 3.63], ["Mo", -2.5, -10.98, 0.0], ["Mo", -2.44, -13.44, 0.01], ["Mo", -3.68, -9.78, -2.39], ["Mo", -1.23, -9.78, -2.45], ["Mo", -4.87, -7.33, -3.67], ["Mo", -4.89, -7.39, -1.2], ["Mo", -2.39, -6.1, -4.88], ["Mo", -2.46, -8.55, -4.88], ["Mo", -3.67, -9.72, 2.39], ["Mo", -1.25, -9.74, 2.45], ["Mo", -4.83, -7.39, 1.23], ["Mo", -4.82, -7.33, 3.64], ["Mo", -2.44, -6.14, 0.05], ["Mo", -2.5, -8.56, 0.05], ["Mo", -3.66, -9.78, 7.33], ["Mo", -1.22, -9.78, 7.33], ["Mo", -4.89, -7.34, 6.1], ["Mo", -4.87, -17.11, -1.21], ["Mo", -2.44, -6.13, 4.83], ["Mo", -2.44, -8.55, 4.84], ["Mo", -3.65, -4.89, -2.44], ["Mo", -1.21, -4.9, -2.5], ["Mo", -4.88, -12.23, 6.1], ["Mo", -4.88, -2.45, -1.22], ["Mo", -2.45, -11.01, 4.89], ["Mo", -2.39, -13.47, 4.88], ["Mo", -3.65, -4.96, 2.44], ["Mo", -1.24, -4.94, 2.44], ["Mo", -4.94, -2.46, 1.24], ["Mo", -4.94, -12.23, -6.13], ["Mo", -2.45, -1.23, 0.0], ["Mo", -2.45, -3.68, -0.01], ["Mo", -3.66, -14.67, -2.44], ["Mo", -1.22, -14.67, -2.44], ["Mo", -4.88, -12.23, -3.66], ["Mo", -4.89, -12.18, -1.2], ["Mo", -2.44, -11.0, -4.89], ["Mo", -2.44, -13.46, -4.88], ["Mo", -3.68, -9.78, -7.33], ["Mo", -1.23, -9.78, -7.33], ["Mo", -4.94, -17.11, 1.24], ["Mo", -4.94, -7.34, -6.13], ["Mo", -2.45, -15.89, 0.0], ["Mo", -2.45, -18.34, 0.0], ["Mo", -13.43, -14.67, 2.5], ["Mo", -10.97, -14.67, 2.44], ["Mo", -0.01, -12.22, 1.24], ["Mo", -0.01, -12.28, 3.67], ["Mo", -12.2, -11.0, 0.0], ["Mo", -12.2, -13.45, 0.0], ["Mo", -13.43, -9.78, -2.44], ["Mo", -10.98, -9.78, -2.44], ["Mo", -0.01, -7.28, -3.68], ["Mo", -14.64, -7.35, -1.22], ["Mo", -12.25, -6.1, -4.89], ["Mo", -12.19, -8.55, -4.89], ["Mo", -13.43, -9.79, 2.44], ["Mo", -10.97, -9.78, 2.44], ["Mo", -0.05, -7.34, 1.24], ["Mo", -0.06, -7.34, 3.65], ["Mo", -12.2, -6.12, 0.0], ["Mo", -12.2, -8.57, 0.0], ["Mo", -13.42, -9.79, 7.33], ["Mo", -10.98, -9.79, 7.33], ["Mo", -14.64, -7.35, 6.1], ["Mo", -0.01, -17.12, -1.22], ["Mo", -12.2, -6.12, 4.89], ["Mo", -12.2, -8.57, 4.89], ["Mo", -13.44, -4.89, -2.5], ["Mo", -10.99, -4.89, -2.44], ["Mo", 0.0, -12.28, 6.09], ["Mo", 0.0, -2.44, -1.23], ["Mo", -12.19, -11.02, 4.88], ["Mo", -12.25, -13.47, 4.89], ["Mo", -13.43, -4.89, 2.44], ["Mo", -10.97, -4.9, 2.44], ["Mo", 0.0, -2.45, 1.23], ["Mo", 0.0, -12.22, -6.12], ["Mo", -12.19, -1.23, 0.0], ["Mo", -12.2, -3.67, 0.0], ["Mo", -13.43, -14.67, -2.44], ["Mo", -10.98, -14.67, -2.44], ["Mo", 0.0, -12.22, -3.67], ["Mo", 0.0, -12.23, -1.21], ["Mo", -12.2, -11.0, -4.89], ["Mo", -12.2, -13.45, -4.89], ["Mo", -13.42, -9.78, -7.33], ["Mo", -10.96, -9.78, -7.33], ["Mo", -0.01, -17.12, 1.24], ["Mo", 0.0, -7.29, -6.1], ["Mo", -12.2, -15.9, 0.0], ["Mo", -12.2, -18.34, 0.0]]}, "notes_on_the_results": {"doubts": ["In r²SCAN, PBEsol and LDA a higher range of η moves the value by over 20%."]}, "run_times": ["relaxations with the learned potential PET-MAD, and not DFT, 4 runs (186 to 192 atoms): 23 to 900 s each on 4 vCPUs (AMD EPYC, Intel Xeon).", "PBEsol relaxation, in VASP, 7 runs (186 to 192 atoms): 330 to 2,091 s each on 32 vCPUs (AMD EPYC).", "r²SCAN single point with optical matrix elements, in VASP, 6 runs (186 to 192 atoms): 1,149 to 2,596 s each on 32 vCPUs (AMD EPYC, Intel Xeon).", "PBEsol single point with optical matrix elements, in VASP, 6 runs (186 to 192 atoms): 922 to 1,546 s each on 32 vCPUs (AMD EPYC, Intel Xeon).", "LDA single point with optical matrix elements, in VASP, 6 runs (186 to 192 atoms): 914 to 2,206 s each on 32 vCPUs (AMD EPYC, Intel Xeon)."]}